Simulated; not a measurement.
{"material": "Pm-3n Mo₃Ga(110) on Fm-3m Ag(110)", "family": "joints between two conductors", "design": {"substrate": "Ag", "film": "Mo3Ga", "fit": 1}, "method": "One abrupt interface between two stoichiometric slabs in vacuum, at 0 K, with the film strained to the substrate. Indices are on the axes of each space group's standard setting. Each crystal was relaxed beforehand in r²SCAN+rVV10 in VASP. The learned potential PET-MAD ranked its faces and endings, and with D3 chose the arrangement, and but for magnetic metals and some other magnets set the film's thinning and inner displacements and each slab's far face, which DFT holds as they are. r²SCAN+rVV10 in our DFT code (PAW, 480 eV, dipole correction) relaxed up to 6 Å on each side of the interface, and the same atoms of each slab alone, for up to three pairs of endings. The values are those of the pair with the highest work of separation less the cost of its two cuts, which is the potential's less what the bare slabs gain in DFT.", "check_against_measurements": {"summary": "The works were compared with published values for 30 pairs. The 6 pairs of solid elements, whose values rest on estimated surface energies, were 0.27 J/m² off (root mean square), but the 24 of a metal on a carbide, nitride or boride, mostly measured as liquid drops and then raised by 28% (the median by which the solid metals' calculated surface energies exceed their liquids' measured surface tensions), were 1.3 J/m² too high on average, and their differences hardly beat predicting none (1.15 against 1.26 J/m²). The work functions of 41 faces, nearly all of elements, were 0.31 eV off, and 0.11 eV too low on average. Works between other compounds, and the distance, are unchecked. About a fifth of the library was added after this comparison: most of its magnets, ordered alloys and semimetals, every crystal of over 24 atoms, and those with Pr, Nd or a noble gas.", "properties": {"work of separation": {"bar": "missed, with an error in a change of 1.18 J/m², against a bar of 0.45 and 1.44 for predicting no change", "least_change_taken_as_resolved": "1.45 J/m²"}, "contact potential": {"bar": "missed, with an error in a change of 0.41 eV, against a bar of 0.30 and 0.82 for predicting no change", "least_change_taken_as_resolved": "0.45 eV"}}}, "warnings": ["Nothing tests how far the two crystals would react in time, or whether this interface could be grown. Other faces, endings or oxygen contents can give very different values."], "substrate": {"formula": "Ag", "space_group": "Fm-3m", "lattice_lengths_A": [4.083, 4.083, 4.083], "face": "(110)", "cells_in_the_ending": 1, "outer_planes_before_relaxing": "Ag, Ag at 1.4 Å, Ag at 2.9 Å", "bare_work_function_eV": 4.22}, "film": {"formula": "Mo3Ga", "space_group": "Pm-3n", "lattice_lengths_A": [4.935, 4.935, 4.935], "face": "(110)", "cells_in_the_ending": 1, "outer_planes_before_relaxing": "Mo₂, Mo₂ at 0.9 Å, Mo₂ at 1.7 Å, Ga₂ at 2.6 Å", "on_the_relaxed_bare_face": "each element's outermost atom lies at a depth of 0.0 Å for Mo and 2.5 Å for Ga", "note": "The lattice lengths are the unstrained crystal's, and the bare levels the strained film's.", "bare_work_function_eV": 3.99}, "fit": "1 cell of Mo₃Ga(110) on 3 of Ag(110), with [001] along [1-1-2], in 35.4 Å² and 56 atoms; the film is strained by +1.3% and +1.3% in the plane and −0.9% along its normal", "values": {"work_of_separation_J_per_m2": 3.41, "shortest_distance_across_A": 2.68, "contact_potential_eV": -0.23}, "standard_errors": {}, "definitions": {"work_of_separation_J_per_m2": "The energy to part the interface into two relaxed slabs, with the film still strained.", "shortest_distance_across_A": "The shortest distance between an atom of the substrate and one of the film.", "contact_potential_eV": "The film's work function less the substrate's, on the bare faces that join."}, "search": ["the learned potential PET-MAD, with D3's dispersion, relaxed 30 placings of 3 pairs of endings, and has a work of separation of 3.56 J/m² for this one", "Mo₃Ga ends, before relaxing and in one cell of its face, in Mo₂, Mo₂ at 0.9 Å, Mo₂ at 1.7 Å, Ga₂ at 2.6 Å"], "other_endings": ["in the same DFT with Mo₃Ga ending in Ga, Mo₂ at 0.9 Å, Mo₂ at 1.7 Å, Mo₂ at 2.6 Å (the cut goes through a plane of Ga₂, and leaves it partly filled, with Ga), which ranks 0.72 J/m² behind: contact potential +0.48 eV and work of separation 2.71 J/m², with a bare work function of 4.69 eV for Mo₃Ga and Mo–Ag nearest across (its joined cell's furthest atom, of Ag, moved 2.30 Å; less sure, for a rearranged joined cell)", "in the same DFT with Mo₃Ga ending in Ga₂, Mo₂ at 0.9 Å, Mo₂ at 1.7 Å, Mo₂ at 2.6 Å, which ranks 0.85 J/m² behind: contact potential +0.41 eV and work of separation 2.63 J/m², with a bare work function of 4.63 eV for Mo₃Ga and Ga–Ag nearest across (its joined cell's furthest atom, of Ag, moved 0.49 Å)"], "bonding": "shortest distance across 2.68 Å (Mo–Ag, the film's atom first); contacts within 1.17 times their covalent radii and 0.7 Å of both atoms' shortest: Mo–Ag 42.4 per nm² at 2.68–3.28 Å", "structure": {"cell_A": [[2.887, 4.083, 0.0], [-5.774, 4.083, 0.0], [0.0, 0.0, 38.4]], "symbols": "Ag Ag Ag Ag Ag Ag Ag Ag Ag Ag Ag Ag Ag Ag Ag Ag Ag Ag Ag Ag Ag Ag Ag Ag Ga Ga Mo Mo Mo Mo Mo Mo Ga Ga Mo Mo Mo Mo Mo Mo Ga Ga Mo Mo Mo Mo Mo Mo Ga Ga Mo Mo Mo Mo Mo Mo", "substrate_atoms": 24, "positions_from_the_learned_potential_A": [[-1.44, 6.12, 7.12], [-2.88, 4.08, 8.44], [-1.44, 6.12, 9.94], [-2.89, 4.08, 11.37], [-1.43, 6.11, 12.82], [-2.9, 4.09, 14.27], [-1.42, 6.07, 15.7], [-2.97, 4.09, 17.17], [1.44, 2.04, 7.12], [-5.77, 4.08, 8.44], [-4.33, 6.12, 9.94], [-5.77, 4.08, 11.37], [-4.33, 6.12, 12.82], [-5.77, 4.08, 14.2], [-4.33, 6.12, 15.75], [-2.88, 8.15, 16.95], [-1.44, 2.04, 7.12], [0.0, 4.08, 8.44], [-1.44, 2.04, 9.94], [0.0, 4.08, 11.37], [-1.45, 2.06, 12.82], [0.02, 4.08, 14.26], [-1.45, 2.09, 15.7], [0.11, 4.08, 17.16], [-3.48, 4.19, 31.28], [0.9, 4.14, 31.28], [-2.65, 6.66, 30.5], [0.07, 1.66, 30.5], [-1.29, 4.16, 29.61], [-2.73, 2.12, 29.61], [1.66, 3.61, 28.8], [-4.24, 4.72, 28.8], [-0.57, 2.12, 27.93], [-2.01, 6.2, 27.93], [0.14, 4.68, 27.09], [-2.72, 3.65, 27.09], [-4.18, 6.2, 26.22], [-5.62, 4.16, 26.22], [-1.29, 5.69, 25.35], [-1.29, 2.63, 25.35], [-3.46, 4.16, 24.49], [0.87, 4.16, 24.49], [-2.75, 6.73, 23.65], [0.17, 1.59, 23.65], [-1.29, 4.15, 22.79], [-2.73, 2.12, 22.77], [1.58, 3.66, 21.91], [-4.16, 4.66, 21.91], [-0.57, 2.17, 21.11], [-2.01, 6.16, 21.13], [0.07, 4.71, 20.08], [-2.68, 3.62, 20.09], [-4.16, 6.21, 19.35], [-5.61, 4.17, 19.63], [-1.51, 6.03, 18.58], [-1.31, 2.14, 18.59]], "relaxed_positions_A": [[-1.44, 6.12, 7.12], [-2.88, 4.08, 8.44], [-1.44, 6.12, 9.94], [-2.89, 4.08, 11.37], [-1.43, 6.12, 12.82], [-2.89, 4.1, 14.27], [-1.4, 6.08, 15.7], [-2.94, 4.14, 17.22], [1.44, 2.04, 7.12], [-5.77, 4.08, 8.44], [-4.33, 6.12, 9.94], [-5.77, 4.08, 11.37], [-4.33, 6.12, 12.81], [-5.77, 4.08, 14.2], [-4.33, 6.12, 15.73], [-2.86, 8.14, 16.95], [-1.44, 2.04, 7.12], [0.0, 4.08, 8.44], [-1.44, 2.04, 9.94], [0.0, 4.08, 11.37], [-1.45, 2.06, 12.82], [0.03, 4.08, 14.27], [-1.44, 2.11, 15.71], [0.13, 4.09, 17.19], [-3.51, 4.17, 31.32], [0.87, 4.12, 31.31], [-2.68, 6.65, 30.53], [0.04, 1.65, 30.53], [-1.32, 4.15, 29.65], [-2.76, 2.11, 29.65], [1.63, 3.59, 28.84], [-4.27, 4.7, 28.84], [-0.6, 2.11, 27.96], [-2.04, 6.19, 27.97], [0.11, 4.66, 27.13], [-2.75, 3.63, 27.13], [-4.21, 6.18, 26.26], [-5.65, 4.14, 26.26], [-1.32, 5.67, 25.39], [-1.32, 2.61, 25.39], [-3.49, 4.14, 24.53], [0.84, 4.14, 24.53], [-2.78, 6.71, 23.68], [0.13, 1.57, 23.68], [-1.32, 4.14, 22.82], [-2.77, 2.1, 22.8], [1.55, 3.63, 21.93], [-4.19, 4.66, 21.93], [-0.61, 2.14, 21.13], [-2.04, 6.14, 21.14], [0.06, 4.68, 20.1], [-2.72, 3.6, 20.1], [-4.21, 6.19, 19.38], [-5.64, 4.15, 19.63], [-1.42, 6.06, 18.58], [-1.28, 2.14, 18.57]], "largest_force_eV_per_A": 0.074}, "run_times": ["structure search with the learned potential PET-MAD and D3 (56 atoms): 105 s on 16 vCPUs (Intel Xeon).", "r²SCAN+rVV10 relaxation of a slab in our DFT code, 7 runs (24 to 56 atoms): 46 to 348 s each on 16 vCPUs (AMD EPYC, Intel Xeon).", "r²SCAN+rVV10 single point of a slab in our DFT code, 7 runs (24 to 56 atoms): 19 to 137 s each on 16 vCPUs (AMD EPYC, Intel Xeon)."]}